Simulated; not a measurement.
{"formula": "GaAlAs2", "space_group": "I-42d", "property": "point defect", "of": {"defect": "Mg on Al's site"}, "method": {"name": "r²SCAN supercell at one k-point, searched from several starting structures in PBEsol, corrected for its size, and set against HSE06's band edges", "program": "VASP 6.6.1, with our DFT code for the band edges and the permittivity, and pydefect 0.10.1 for the correction", "known_error": "Twenty-four acceptors' levels were 0.26 eV from measured ones on average, and mostly too deep; formation energies were 0.5 eV off for Schottky and Frenkel pairs, nearly all in halides, and a like calculation of neutral oxygen vacancies was 0.8 eV off."}, "notes": ["Charges from +1 to −1 were calculated, in a supercell of 48 atoms whose images lie 10.6 Å apart. There, at one mean-value k-point, away from Γ, VASP relaxed eight defect structures with PBEsol, and then, with r²SCAN, the best at each charge that the defect held. A relaxation stops, often at its first step in the second functional, once it is predicted to gain under 4 meV more in the first or 8 meV in the second, and that gain is counted. One that runs out of steps may have up to 50 meV left. The size correction (after Kumagai and Oba) uses a static permittivity of 11.7.", "Only the nearest neighbours are listed, so longer bonds may be left out.", "The remaining notes are on the crystal's structure and ground state.", "The gap in r²SCAN is typically 20 to 30% too narrow, by our tests."], "caution": "Some of these results are doubtful; see the notes after them.", "values": {"host_band_gap_eV": 2.08, "stable_charges": [0, -1], "further_charges_may_be_stable": true, "transition_levels": [{"charges": "0/-1", "above_valence_band_eV": null, "below_conduction_band_eV": null}], "formation_energy_with_fermi_level_at_valence_band_top_eV": {"0": null, "-1": 1.28}, "formation_energy_with_fermi_level_in_mid_gap_eV": 0.24, "growth_for_these_energies": {"favours_the_defect": "most", "chemical_potentials_from_elements_at_0_K_eV": {"Mg": -1.28, "Al": -1.19}, "in_equilibrium_with": ["solid AlAs from the Materials Project", "solid Mg₃As₂ from the Materials Project", "solid MgAs₄ from the Materials Project"]}}, "structure": {"cell": {"a": 5.672, "c": 11.349}, "sites": [["Ga", "4a", 0, 0, 0], ["Al", "4b", 0, 0, 0.5], ["As", "8d", 0.2501, 0.25, 0.125]], "relaxed_in": "r²SCAN", "starting_structure": "a calculated one from the Alexandria database"}, "ground_state": {"method": "r²SCAN", "program": "our DFT code", "energy_above_hull_meV_per_atom": 4, "magnetic_order": "none"}, "notes_on_the_results": {"notes": ["Aligned by the mean electrostatic potential, HSE06's valence-band top lies 0.20 eV below r²SCAN's, and its conduction-band bottom 0.09 eV above r²SCAN's, whose gap is 1.79 eV with the supercell's settings. Unless it is said below, a deep level stays put while those edges move, so its depth changes by that edge's shift.", "The level (0/−1) isn't settled: at a charge of 0, the search for a trapped hole found only one that has at most a quarter of its orbital on any one atom, and whose depth this method can't give. It isn't known whether the defect can turn positive.", "At a charge of −1, it has 4 As at 2.54 Å, where Al had 4 As at 2.46 Å.", "These energies put the crystal 4 meV per atom above its competing phases of other formulas, which is within the functional's error, so it is taken as level with them, which narrows the chemical potentials' range or fixes them.", "These further numbers aren't settled. By r²SCAN's own states, at +1, 0 and −1, (0/−1) lies 0.08 eV inside the valence band. A carrier in a wide orbital is counted from its band edge there, and moves with it from r²SCAN to HSE06. The energy of a hole in a wide orbital depends on the cell. At its one k-point, the perfect crystal's highest filled level lies 0.45 eV below the valence-band top. At a charge of 0 the search for a trapped hole found one that is bound by 0.13 eV, but only 20% of it lies on its leading atom. The distortion that traps the hole costs 0.15 eV, so that its light would peak at 1.80 eV.", "These numbers aren't settled, and are only for information. With the Fermi level at the valence-band top, the formation energy came out at 1.23 eV or less at a charge of 0. A bound isn't a run's energy, but that of the next charge with a weakly bound carrier added.", "With the Fermi level at the valence-band top, the formation energy is 1.78 eV at a charge of +1. By these runs that charge is never stable, and in a larger cell the defect may not keep it.", "With the Fermi level less than 0.80 eV below the conduction-band bottom its energy is below zero, so it would form until it had pushed the Fermi level back.", "Another form of this crystal is 1 meV per atom lower, so this one may be unstable to a distortion that this supercell can't hold."]}, "run_times": {"this_property": ["Our DFT code, r²SCAN single point (8 atoms, 75 k-points): 6 s on 4 vCPUs (AMD EPYC).", "Our DFT code, HSE06 single point with band energies (8 atoms, 75 k-points, bands at 3 k-points): 44 s on 16 vCPUs (AMD EPYC).", "Our DFT code, r²SCAN single point with band energies (8 atoms, 5×5×5 k-mesh, bands at 4 k-points): 7 s on 4 vCPUs (AMD EPYC).", "Our DFT code, r²SCAN DFPT Γ-point phonons, permittivity and Born charges with their ground state (8 atoms, 75 k-points, 7×7×7 k-mesh for the density and further k-points of its own for the field's response): 45 s on 16 vCPUs (AMD EPYC).", "pydefect, finite-size charge corrections, 11 runs: 2 to 3 s each on 4 vCPUs (AMD EPYC), summing to 25 s.", "Its runs, timed or not, include those on the perfect crystal, and any on an element, but not those behind its hull of competing phases."]}}